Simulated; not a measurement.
{"formula": "CsKPtBi2", "space_group": "Pmma", "property": "band gap", "method": {"name": "HSE06, without phonons or spin–orbit coupling, but for the values that name the coupling", "program": "dft", "known_error": "In our tests on nine compounds of Pd, Pt or Ir without moments, none an oxide, fluoride or chloride, HSE06 missed the measured gap by 0.3 eV on average, either way."}, "notes": ["The change that spin–orbit coupling makes to the gap is from HSE06 made self-consistent with it.", "Coordinates of k are in the reciprocal axes of the conventional cell.", "The remaining notes are on the crystal's structure and ground state.", "The ground state's two gaps alone don't show whether spin–orbit coupling has inverted the bands."], "caution": "Some of these results are doubtful; see the notes after them.", "structure": {"cell": {"a": 6.884, "b": 7.175, "c": 7.474}, "sites": [["Cs", "2e", 0.25, 0, 0.2421], ["K", "2f", 0.25, 0.5, 0.3497], ["Pt", "2b", 0, 0.5, 0], ["Bi", "4k", 0.25, 0.2896, 0.797]], "relaxed_in": "r²SCAN+rVV10", "starting_structure": "a calculated one from the Alexandria database"}, "values": {"band_gap_eV": 0.45, "gap_type": "indirect, but nearly direct", "valence_top_at": "zone-boundary point k = (0, 0.5, 0.5)", "conduction_bottom_at": "zone-boundary point k = (0, 0.5, 0)", "least_direct_gap_eV": 0.46, "least_direct_gap_at": "zone-boundary point k = (0, 0.5, 0.5)", "band_gap_with_spin_orbit_eV": 0.57, "least_direct_gap_with_spin_orbit_eV": 0.59}, "ground_state": {"method": "r²SCAN+rVV10", "program": "dft", "energy_above_hull_meV_per_atom": 7, "band_gap_eV": 0.17, "band_gap_with_spin_orbit_eV": 0.3, "magnetic_order": "none"}, "notes_on_the_results": {"notes": ["In so narrow a gap the coupling may have inverted the bands, which this calculation doesn't check."]}, "run_times": {"this_property": ["HSE06 single point with band energies, 4 runs (10 atoms): from 33 s (3×3×3 k-mesh, bands at 11 k-points) to 49 s (54 k-points, bands at 10 k-points) on 16 vCPUs (Intel Xeon), summing to 2.9 min.", "HSE06+SOC single point with band energies, 4 runs (10 atoms, 3×3×3 k-mesh): from 78 s (bands at 4 k-points) to 4.3 min (bands at 12 k-points) on 32 vCPUs (Intel Xeon), summing to 11 min.", "Together these used 6.5 vCPU-hours."]}}